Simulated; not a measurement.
{"material": "amorphous Zn₃₂Al₃₁In₂₈Sn₉ oxide", "nominal_atomic_percent": {"Al": 13.0, "In": 11.74, "O": 58.07, "Sn": 3.77, "Zn": 13.42}, "how_its_cells_were_made": "The learned potential PET-MAD-S 1.6 cooled 6 melts of about 99 atoms (starting temperature 3100 to 3700 K) at 69 to 81 K/ps, with its pressure corrected to DFT's, to 45% of their starting temperature, and then to 300 K in a few ps. VASP, in r²SCAN+rVV10 without spin, then relaxed each glass's atoms and volume at 0 K. Springs kept the hot anions from pairing. So fast a quench leaves more disorder than a real glass has, and the composition may really crystallise or unmix.", "cell": "Number 2 of 6. One cell's values scatter about the glass's.", "atoms_in_the_cell": {"Al": 12, "In": 12, "O": 57, "Sn": 4, "Zn": 13}, "structure": {"method": "A learned potential's quench, last relaxed in r²SCAN+rVV10 by our DFT code.", "cubic_cell_side_angstrom": 10.801, "positions_angstrom": {"Al": [[8.54, 5.97, 1.94], [2.97, 7.95, 4.22], [6.98, 8.29, 0.27], [0.46, 5.86, 3.88], [3.18, 10.22, 10.0], [6.09, 0.73, 3.69], [10.6, 3.42, 8.37], [5.84, 0.74, 0.59], [3.69, 4.07, 5.31], [1.08, 5.36, 7.03], [6.49, 2.96, 5.84], [9.49, 2.91, 5.85]], "In": [[7.91, 3.04, 10.79], [0.45, 6.44, 10.22], [3.09, 0.26, 5.35], [5.68, 6.56, 4.37], [9.84, 0.07, 5.64], [5.25, 2.25, 8.87], [3.82, 7.37, 10.18], [0.41, 8.12, 6.31], [0.12, 3.75, 1.55], [5.75, 10.67, 6.91], [5.85, 3.84, 2.56], [8.61, 8.93, 3.17]], "O": [[4.95, 0.53, 2.33], [9.54, 0.03, 9.58], [6.47, 2.25, 1.35], [2.53, 4.51, 6.55], [4.29, 4.79, 3.81], [2.97, 2.43, 5.08], [6.82, 6.15, 6.29], [0.83, 4.18, 3.47], [1.86, 3.19, 0.74], [0.39, 6.18, 5.58], [3.89, 6.87, 5.4], [3.4, 8.98, 8.8], [9.15, 3.02, 9.18], [3.84, 0.85, 7.35], [3.46, 3.16, 9.17], [1.67, 7.02, 7.66], [2.46, 8.89, 5.78], [9.53, 6.14, 3.49], [7.58, 8.4, 9.45], [1.08, 2.21, 8.42], [9.23, 7.58, 7.27], [5.14, 10.66, 4.9], [7.57, 4.85, 0.94], [4.37, 6.36, 8.43], [4.32, 0.7, 10.37], [0.51, 4.98, 8.77], [3.27, 9.08, 0.57], [1.09, 0.52, 4.82], [9.45, 2.38, 1.3], [2.76, 9.6, 3.37], [10.61, 8.37, 10.07], [1.56, 0.1, 10.16], [10.19, 10.23, 2.11], [9.44, 1.55, 6.96], [6.84, 1.22, 9.88], [8.11, 7.7, 1.55], [7.06, 5.43, 3.31], [1.86, 6.83, 3.34], [10.75, 9.84, 7.36], [5.66, 7.17, 0.25], [2.37, 6.16, 0.24], [6.2, 9.75, 0.92], [10.14, 5.61, 0.99], [4.52, 4.75, 1.15], [10.21, 9.09, 4.59], [7.26, 8.09, 4.55], [6.58, 1.77, 7.18], [7.74, 0.07, 3.51], [5.47, 8.63, 7.01], [4.44, 7.69, 3.02], [6.18, 2.4, 4.2], [6.29, 4.09, 9.26], [9.85, 2.02, 4.37], [7.9, 9.97, 6.98], [5.14, 3.92, 6.33], [10.69, 3.88, 6.63], [8.02, 3.79, 5.74]], "Sn": [[7.37, 8.04, 6.57], [3.55, 7.73, 7.19], [4.4, 9.45, 2.1], [9.27, 9.05, 8.7]], "Zn": [[3.13, 4.37, 10.62], [2.7, 2.68, 7.36], [1.12, 2.49, 4.42], [2.15, 1.96, 10.17], [8.29, 1.29, 8.51], [5.75, 5.2, 7.73], [0.42, 0.46, 8.52], [0.86, 10.02, 3.33], [10.72, 10.12, 0.28], [3.26, 5.78, 2.3], [5.99, 5.34, 10.7], [9.09, 1.21, 2.7], [8.31, 5.5, 4.9]]}}, "density": {"method": "The volume that VASP's r²SCAN+rVV10 gave after the learned potential's quench.", "known_error": "It was 4% from the measured density (root mean square) in 45 oxide glasses and dense films.", "g_per_cm3": 5.19}, "thermal_conductivity": {"method": "Calculated by the harmonic theory of Allen and Feldman, in r²SCAN+rVV10 without spin, by our plane-wave PAW DFT code. That relaxed the cell's atoms again at its volume, to 0.003 eV/Å, and found its force constants by perturbation theory, at 500 eV and Γ. They were interpolated to 4×4×4 wavevectors, with the long-ranged forces of the Born charges. A mode's diffusivity sums its couplings to the others by the heat flux, and we gave that sum's delta function a Gaussian's standard deviation of 1.2 meV, which is four spacings of the lower half of the modes. The modes have Bose–Einstein statistics, and the structure is frozen at every temperature. Anharmonicity, the long free paths of sound waves, any electrons' heat and a film's interfaces are left out.", "known_error": "It usually reads low, and it failed its check on films. For about 55 bulk oxide glasses at room temperature, it gave a median 0.8 of the measured value, and 0.65 to 1.1 for eight in ten. About a quarter of those were measured as diffusivities, which we multiplied by our own heat capacities. For 19 oxide and nitride films the median was 0.8 too, but that range was 0.5 to 1.6, and it predicted the changes between one laboratory's films no better than assuming none. In–Zn and In–Ga–Zn oxides read 0.45 to 0.75, and no oxide of Hf or Zr could be checked. Other temperatures are nearly unchecked, and the cold values can be much lower still, as Si₃N₄'s was at 100 K.", "at_300_k_w_per_m_k": 0.738, "along_x_y_and_z_at_300_k_w_per_m_k": [0.765, 0.757, 0.694], "by_temperature_w_per_m_k": {"100 K": 0.406, "150 K": 0.539, "200 K": 0.63, "250 K": 0.694, "300 K": 0.738, "400 K": 0.794, "500 K": 0.825, "600 K": 0.843}}, "dielectric_response": {"method": "Perturbation theory in r²SCAN+rVV10 by our DFT code, on a shifted 2×2×2 mesh, with the ions' part from the harmonic modes at Γ. One soft mode can dominate that part in a cell.", "known_error": "These weren't themselves checked against measurements. In 356 oxide cells both constants were a median 2% above those of a method in VASP, whose static constant erred by about 25% against measured oxides. That one was 1.6 to 1.8 times too high for five of nine films with much La or Zr, and only 0.4 to 0.6 of the four highest measured constants, those of Nb₂O₅, SrTa₂O₆, LaLuO₃ and a bismuth borate.", "electronic_dielectric_constant": 3.62, "static_dielectric_constant": 11.0, "mean_born_charges_e": {"Al": 2.76, "In": 3.12, "O": -1.98, "Sn": 3.73, "Zn": 2.08}}, "run_times": ["r²SCAN+rVV10 relaxation, perturbation theory with a field and Allen–Feldman sums in our DFT code (98 atoms): 513 s on 16 vCPUs (AMD EPYC)."]}